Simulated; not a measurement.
{"formula": "Rb5InPb8", "space_group": "R-3m", "property": "surface energy and band edges", "of": {"face": "(1 0 -1 1)", "termination": "half a plane of Rb, with Rb at 1.10 Å and Pb at 1.52 Å beneath it as cut"}, "method": {"name": "r²SCAN on a slab, with HSE06 for the band edges that are marked so", "program": "dft", "known_error": "In our tests on ten faces, ionisation energies were on average 0.4 eV off in HSE06 and 0.8 in r²SCAN, and up to 1.1 and 1.7 too low (MgO), and seven faces' affinities 0.3 and 0.4 eV off on average, and up to 0.9 and 1.2; the surface energy is untested."}, "notes": ["The cut leaves half of one plane on each side, and a face that ends in a whole plane can have very different values.", "The slab is bare and stoichiometric. A learned potential (PET-OMat) chose its cut and starting positions, from which r²SCAN relaxed it, with its middle held. A reconstruction may have been missed.", "The remaining notes are on the crystal's structure and ground state.", "Without spin–orbit coupling, the gap in r²SCAN of a compound of Pb, Bi or Po can be far wider than the real one, as it is in PbTe and Bi₂Te₃."], "caution": "Some of these results are doubtful; see the notes after them.", "values": {"surface_energy_J_per_m2": 0.18, "ionisation_energy_eV": 2.41, "electron_affinity_eV": 2.1, "ionisation_energy_hse06_eV": 2.46, "electron_affinity_hse06_eV": 2.08, "gap_at_face_eV": 0.3, "tensile_surface_stress_averaged_over_directions_N_per_m": 0.0, "outer_atoms_move_out_from_slab_middle_A": {"Rb": -0.55}}, "structure": {"cell": {"a": 7.095, "c": 38.79}, "sites": [["Rb", "3a", 0, 0, 0], ["Rb", "6c", 0, 0, 0.181], ["Rb", "6c", 0, 0, 0.2798], ["In", "3b", 0, 0, 0.5], ["Pb", "6c", 0, 0, 0.3747], ["Pb", "18h", 0.157, 0.843, 0.5645]], "relaxed_in": "r²SCAN", "starting_structure": "a calculated one from the Materials Cloud three-dimensional crystals database, as copied in the data set Massive Atomic Diversity", "slab": {"atoms": 84, "thickness_A": 18.2, "surface_cell": {"a": 13.56, "b": 14.19, "gamma": 74.8}}}, "ground_state": {"method": "r²SCAN", "program": "dft", "energy_above_hull_meV_per_atom": 0, "magnetic_order": "none"}, "notes_on_the_results": {"notes": ["The cut breaks 19.4 Rb–Pb (3.75 to 4.52 Å) and 4.3 Pb–Pb (3.75 Å) bonds per nm², besides 5.4 Rb–Rb (4.24 to 4.59 Å) and 2.2 Rb–In (4.13 Å) contacts, for the two new faces together.", "The values leave out spin–orbit coupling, which takes the crystal's gap from 0.30 to 0.38 eV, and can move both band edges.", "Another cut of this face, which the learned potential puts about as low or lower, wasn't calculated to the end or failed a check."]}, "run_times": {"this_property": ["The learned potential PET-OMat, first guess at the structure, which DFT may not use (14 atoms): 8 s on 4 vCPUs (AMD EPYC).", "The learned potential PET-OMat, screening and relaxations of candidate slabs, 3 runs (at most 128 atoms): from 64 s (1 face) to 5.0 min (13 faces) on 16 vCPUs, summing to 7.2 min.", "r²SCAN single point, 5 runs: from 17 s (14 atoms, 48 k-points) to 52 s (28 atoms, 16 k-points, cell with vacuum) on 4 vCPUs (AMD EPYC), summing to 3.2 min.", "r²SCAN single point, 18 runs: from 13 s (28 atoms, 12 k-points, cell with vacuum) to 1.9 min (42 atoms, 32 k-points, cell with vacuum) on 16 vCPUs, summing to 12 min.", "r²SCAN relaxation in a fixed cell, 8 runs (cell with vacuum): from 29 s (28 atoms, 8 k-points, 5 steps) to 2.8 min (84 atoms, 4 k-points, 8 steps) on 16 vCPUs (AMD EPYC), summing to 9.6 min.", "r²SCAN single point with band energies, 4 runs (bands at 14 k-points, cell with vacuum): from 55 s (42 atoms, 12 k-points) to 4.5 min (84 atoms, 6 k-points) on 16 vCPUs (AMD EPYC), summing to 8.5 min.", "r²SCAN single point with band energies (14 atoms, 32 k-points, bands at 1 k-point): 11 s on 4 vCPUs (AMD EPYC).", "HSE06 single point (14 atoms, 32 k-points): 19 s on 32 vCPUs (AMD EPYC).", "HSE06 single point, 4 runs (cell with vacuum): from 87 s (28 atoms, 6 k-points) to 6.2 min (56 atoms, 4 k-points) on 16 vCPUs (AMD EPYC), summing to 11 min.", "Together these used 13 vCPU-hours.", "These runs were for 6 cuts of its faces together."]}}